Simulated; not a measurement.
{"material": "amorphous SiO₂/largely crystalline HfO₂ with an oxide layer of 75% Sc and 25% Ge", "family": "dipole layers between amorphous silica and largely crystalline hafnia", "design": {"dopant": "Ge", "codopant": "Sc", "share": 75}, "added_cations_1e14_per_cm2": {"Ge": 1.81, "Sc": 5.44}, "method": "Learned potentials made this structure. NEP89 quenched the two films, and PET-MAD relaxed them, and then, with every mass set to 25 u, melted the middle of the stack at 5000 K, held it at 3200 K for 4.5 ps, cooled it to 1400 K in 9 ps and then to 100 K, and relaxed it. r²SCAN at 500 eV (PAW, Γ point, dipole correction) then relaxed it for up to 12 steps, towards 0.12 eV/Å. Atoms tagged 0 stayed where the potentials put them, and those tagged 2 moved as one body. The undoped stacks' and crystalline oxides' values were calculated beforehand in the DFT code, with the same PAW files. A threshold shift is the vacuum step of a blank, which is the same stack with a layer of HfO₂, less this stack's.", "check_against_measurements": "This method missed its check: for six elements, differences between mean shifts were 0.32 V off, where 0.25 was allowed and predicting no change gives 0.44. That supports a large change's direction, and not its size. The other quantities are unchecked. No measured shift was compared for Ge. Measured with Sc alone, in other stacks: −0.05 V for a whole film of its oxide, with fixed charge taken out (Adachi et al., ECS Transactions 11(4), 157, 2007).", "limits": "There is no silicon channel, gate metal or fixed charge, and the layer was put at the interface by hand. The potentials have no explicit long-range electrostatics. PET-MAD's energies favour large dipoles more than r²SCAN's do, so it probably exaggerates differences between layers. The slab's free faces can set its gap. The melt's height is fixed by an assumed volume for each oxide, which the added thickness mostly repeats.", "note": "This is one small glass. Its step scatters from glass to glass by 0.6 to 1.2 V, depending on the layer, so only the mean of many is a prediction. A state's shares are as the DFT code divides it among the atoms, and another division would give other shares.", "zero_of_the_shifts": "The blank only adds HfO₂ to HfO₂, which should shift nothing, yet its vacuum step lies 0.26 ± 0.05 V from that of the stack with no layer, for an unknown cause. So the zero of these shifts is unsure by about that much, and those from the blank were mostly more negative than the measured ones. This layer's mean shift is negative from the blank and positive from the stack with no layer, so the calculation doesn't show which way it moves a threshold.", "threshold_shift_of_all_cells_V": {"mean": -0.05, "standard_error": 0.074, "cells": 128, "mean_from_the_stack_with_no_layer": 0.215}, "r2SCAN": {"vacuum_step_hafnia_less_silica_eV": -0.699, "slab_gap_eV": 4.083, "highest_filled_state_shares": {"O": 0.95, "Si": 0.0, "Hf": 0.05, "Ge": 0.0, "Sc": 0.0}, "lowest_empty_state_shares": {"O": 0.38, "Si": 0.03, "Hf": 0.13, "Ge": 0.06, "Sc": 0.39}, "threshold_shift_V": -0.941, "largest_force_left_eV_per_angstrom": 0.642, "dopants": {"Ge": {"effective_coordination_number": 3.99, "oxygen_bond_angstrom": 1.756, "share_of_its_oxygens_on_Si": 0.38, "share_of_its_oxygens_on_Hf": 0.38}, "Sc": {"effective_coordination_number": 4.49, "oxygen_bond_angstrom": 2.071, "share_of_its_oxygens_on_Si": 0.24, "share_of_its_oxygens_on_Hf": 0.76}}, "Si_O_Si_bridges": 44, "oxygens_on_one_Si": 8, "O_O_bonds": 0}, "HSE06_on_that_structure": {"vacuum_step_hafnia_less_silica_eV": -0.726, "slab_gap_eV": 5.215}, "structure_from_the_learned_potentials": {"cell_angstrom": [10.5, 10.5, 28.0], "elements": "O O Si O Si O Si O O O O Si O Si O O Si O O O O O O Si O O O O Si O O O Si Si Si O O Si O O Si O Si O O Si Si O O Si O Si Si O Si Si O O O O O O O O O O O Si O O Si Si O O Hf Hf O O O Hf Hf O O O O Hf Hf O Hf O Hf Hf O O O O O O O Hf Hf O O O O O O O O O Hf Hf O O O Hf Hf O O Hf O Hf O O O O Hf O Hf Hf O Hf Hf O O O O O Hf O Hf O O O O O O O Ge Sc Sc O O O O O Sc Ge Sc O O O Sc O Sc", "tags": "000011001110110101010000001100001000010110110011101011110100011001001010111221221112122122212111212211112111122112121222212221112221122212121221111111111111111111111", "positions_angstrom": [[2.664, 7.051, 7.235], [5.564, 3.476, 7.707], [6.219, 0.589, 6.737], [2.446, 10.055, 8.647], [5.55, 4.457, 12.565], [5.703, 1.035, 10.234], [6.163, 3.412, 6.206], [1.375, 8.033, 5.202], [5.015, 2.825, 12.497], [6.807, 6.719, 9.899], [9.645, 8.187, 11.208], [8.824, 4.387, 7.024], [7.384, 9.404, 13.497], [8.169, 3.12, 11.783], [7.292, 1.156, 7.849], [0.697, 5.801, 10.986], [5.41, 6.345, 5.713], [4.186, 7.087, 9.593], [6.736, 7.254, 5.403], [0.069, 10.229, 9.8], [0.376, 8.959, 7.454], [8.032, 5.595, 7.704], [9.531, 3.603, 8.264], [0.558, 3.048, 8.286], [3.46, 4.846, 8.285], [6.916, 9.828, 6.002], [4.981, 5.69, 11.643], [7.894, 2.272, 10.398], [0.179, 8.973, 5.856], [4.008, 6.889, 5.019], [3.392, 2.081, 8.307], [5.607, 4.732, 5.389], [0.564, 4.175, 11.066], [7.649, 8.38, 6.194], [3.836, 6.4, 8.162], [9.908, 4.815, 5.884], [5.872, 1.86, 5.74], [8.949, 9.824, 13.69], [5.21, 6.528, 7.311], [1.266, 7.936, 9.685], [9.386, 9.766, 10.807], [7.77, 8.082, 7.805], [5.392, 6.944, 10.689], [9.45, 6.65, 9.28], [9.162, 8.438, 5.557], [3.307, 0.58, 7.684], [7.942, 6.79, 8.743], [9.469, 10.435, 12.27], [1.88, 2.998, 14.651], [0.934, 4.253, 5.778], [1.522, 3.769, 12.312], [4.21, 3.451, 8.57], [7.224, 1.046, 9.563], [5.148, 4.849, 14.071], [1.049, 9.322, 8.867], [4.647, 2.016, 11.028], [0.987, 2.714, 5.157], [4.544, 3.372, 10.14], [1.383, 4.032, 7.308], [1.86, 5.415, 5.145], [4.829, 0.07, 7.433], [1.07, 3.275, 9.805], [7.99, 10.174, 10.056], [2.594, 0.757, 6.229], [7.766, 3.491, 6.225], [9.543, 3.881, 11.432], [0.278, 0.039, 5.349], [2.464, 6.873, 5.615], [3.331, 1.256, 11.502], [0.528, 1.597, 7.538], [0.035, 7.12, 10.34], [1.073, 1.298, 6.008], [10.005, 4.642, 14.338], [0.926, 0.429, 17.109], [10.074, 5.067, 18.677], [2.784, 8.612, 22.561], [1.314, 8.615, 21.167], [7.679, 6.816, 15.863], [9.284, 8.624, 20.96], [2.786, 1.61, 22.56], [9.488, 8.746, 18.746], [9.484, 0.435, 14.79], [0.038, 10.334, 19.406], [1.638, 10.364, 22.981], [4.005, 1.711, 15.34], [2.785, 5.108, 22.558], [0.202, 3.362, 21.445], [4.793, 8.094, 14.37], [8.039, 5.114, 22.545], [4.083, 6.861, 22.93], [5.448, 6.863, 21.455], [4.296, 1.628, 18.755], [4.082, 10.362, 22.936], [5.244, 3.438, 19.296], [10.398, 6.96, 19.274], [5.382, 10.374, 19.311], [9.285, 1.613, 20.963], [8.242, 2.323, 13.182], [1.317, 5.111, 21.162], [5.446, 10.363, 21.457], [4.142, 8.705, 18.826], [2.13, 0.267, 14.74], [7.998, 2.033, 18.516], [0.07, 3.246, 19.303], [4.03, 8.617, 20.975], [4.991, 6.815, 19.212], [5.093, 8.327, 17.063], [1.938, 5.409, 18.667], [7.533, 8.348, 18.482], [6.56, 8.614, 21.161], [5.449, 3.362, 21.454], [1.658, 6.95, 17.317], [8.102, 5.157, 18.202], [6.562, 1.611, 21.168], [3.386, 6.017, 16.752], [0.204, 6.863, 21.443], [4.061, 9.762, 15.636], [9.335, 6.866, 22.913], [6.892, 10.361, 22.979], [8.037, 8.614, 22.546], [9.288, 5.115, 20.96], [6.587, 6.869, 17.473], [1.638, 3.363, 22.981], [9.334, 10.366, 22.923], [4.034, 1.61, 20.974], [7.469, 2.999, 15.838], [2.036, 1.938, 16.381], [2.98, 2.908, 17.896], [8.04, 1.612, 22.55], [0.2, 10.366, 21.448], [4.082, 3.358, 22.93], [6.916, 3.53, 17.746], [9.908, 1.492, 18.378], [6.562, 5.114, 21.16], [6.893, 3.366, 22.976], [1.641, 6.86, 22.976], [2.315, 8.245, 18.632], [9.333, 3.364, 22.916], [0.608, 9.646, 15.635], [4.034, 5.109, 20.974], [3.885, 5.036, 18.606], [1.316, 1.614, 21.166], [6.894, 6.865, 22.974], [0.053, 5.666, 16.802], [2.343, 8.444, 15.831], [3.563, 0.106, 17.508], [9.812, 8.521, 14.274], [6.12, 10.392, 15.879], [1.209, 4.467, 13.926], [9.22, 2.673, 14.933], [5.951, 1.705, 15.165], [5.707, 1.849, 17.361], [8.839, 10.344, 17.538], [5.599, 5.059, 17.302], [2.101, 5.906, 14.214], [7.066, 4.304, 12.018], [3.953, 6.246, 14.851], [5.688, 9.058, 13.175], [3.12, 1.576, 13.441], [10.389, 8.178, 16.884], [10.481, 2.604, 16.628], [4.79, 0.035, 13.623], [6.914, 0.028, 17.733], [5.516, 8.298, 11.608], [9.498, 6.644, 15.363]]}, "structure_after_r2SCAN": {"cell_angstrom": [10.5, 10.5, 28.0], "elements": "O O Si O Si O Si O O O O Si O Si O O Si O O O O O O Si O O O O Si O O O Si Si Si O O Si O O Si O Si O O Si Si O O Si O Si Si O Si Si O O O O O O O O O O O Si O O Si Si O O Hf Hf O O O Hf Hf O O O O Hf Hf O Hf O Hf Hf O O O O O O O Hf Hf O O O O O O O O O Hf Hf O O O Hf Hf O O Hf O Hf O O O O Hf O Hf Hf O Hf Hf O O O O O Hf O Hf O O O O O O O Ge Sc Sc O O O O O Sc Ge Sc O O O Sc O Sc", "tags": "000011001110110101010000001100001000010110110011101011110100011001001010111221221112122122212111212211112111122112121222212221112221122212121221111111111111111111111", "positions_angstrom": [[2.664, 7.051, 7.235], [5.564, 3.476, 7.707], [6.219, 0.589, 6.737], [2.446, 10.055, 8.647], [5.836, 4.434, 12.549], [5.793, 1.068, 10.146], [6.163, 3.412, 6.206], [1.375, 8.033, 5.202], [5.289, 2.815, 12.399], [6.95, 6.65, 9.875], [9.611, 8.147, 11.119], [8.824, 4.387, 7.024], [7.905, 9.112, 13.339], [8.314, 2.907, 11.878], [7.292, 1.156, 7.849], [0.396, 5.696, 11.029], [5.41, 6.345, 5.713], [4.27, 7.038, 9.603], [6.736, 7.254, 5.403], [0.11, 10.184, 9.741], [0.376, 8.959, 7.454], [8.032, 5.595, 7.704], [9.531, 3.603, 8.264], [0.558, 3.048, 8.286], [3.46, 4.846, 8.285], [6.916, 9.828, 6.002], [5.24, 5.622, 11.592], [8.001, 2.264, 10.391], [0.179, 8.973, 5.856], [4.008, 6.889, 5.019], [3.392, 2.081, 8.307], [5.607, 4.732, 5.389], [0.656, 4.088, 11.131], [7.649, 8.38, 6.194], [3.836, 6.4, 8.162], [9.908, 4.815, 5.884], [5.872, 1.86, 5.74], [9.428, 9.652, 13.624], [5.21, 6.528, 7.311], [1.32, 7.875, 9.71], [9.466, 9.751, 10.782], [7.77, 8.082, 7.805], [5.539, 6.9, 10.64], [9.582, 6.72, 9.086], [9.162, 8.438, 5.557], [3.307, 0.58, 7.684], [8.032, 6.799, 8.708], [9.808, 10.398, 12.214], [2.336, 2.772, 14.462], [0.934, 4.253, 5.778], [1.859, 3.957, 12.178], [4.21, 3.451, 8.57], [7.313, 1.052, 9.544], [5.396, 4.85, 14.024], [1.09, 9.256, 8.86], [4.786, 2.05, 10.964], [0.987, 2.714, 5.157], [4.596, 3.405, 10.115], [1.383, 4.032, 7.308], [1.86, 5.415, 5.145], [4.829, 0.07, 7.433], [1.096, 3.279, 9.788], [8.053, 10.193, 10.097], [2.594, 0.757, 6.229], [7.766, 3.491, 6.225], [9.857, 3.363, 11.74], [0.278, 0.039, 5.349], [2.464, 6.873, 5.615], [3.508, 1.263, 11.461], [0.528, 1.597, 7.538], [0.032, 7.079, 10.302], [1.073, 1.298, 6.008], [10.428, 4.391, 14.309], [1.483, 0.228, 16.922], [10.534, 4.784, 18.58], [3.508, 8.352, 22.399], [2.038, 8.355, 21.005], [8.294, 6.608, 15.663], [10.009, 8.363, 20.798], [3.51, 1.35, 22.398], [10.1, 8.55, 18.623], [9.957, 0.254, 14.734], [0.765, 10.085, 19.252], [2.363, 10.103, 22.819], [4.657, 1.7, 15.223], [3.509, 4.848, 22.396], [0.926, 3.101, 21.283], [5.314, 8.018, 14.24], [8.763, 4.854, 22.383], [4.807, 6.601, 22.769], [6.172, 6.602, 21.293], [4.966, 1.366, 18.625], [4.806, 10.101, 22.774], [5.874, 3.198, 19.145], [11.054, 6.691, 19.095], [5.975, 10.049, 19.174], [10.009, 1.352, 20.801], [8.159, 2.006, 13.205], [2.041, 4.851, 21.0], [6.17, 10.102, 21.296], [4.763, 8.412, 18.696], [2.798, 0.09, 14.686], [8.933, 2.455, 18.536], [0.891, 3.062, 19.176], [4.755, 8.356, 20.813], [5.664, 6.572, 19.06], [5.85, 8.255, 16.973], [2.607, 5.163, 18.518], [8.191, 8.038, 18.305], [7.285, 8.353, 21.0], [6.173, 3.101, 21.292], [2.197, 6.701, 17.28], [8.585, 5.09, 18.079], [7.287, 1.35, 21.006], [4.036, 5.985, 16.714], [0.928, 6.602, 21.282], [4.662, 9.647, 15.511], [10.06, 6.606, 22.751], [7.616, 10.1, 22.818], [8.762, 8.354, 22.384], [10.013, 4.854, 20.798], [7.267, 6.535, 17.316], [2.362, 3.102, 22.82], [10.058, 10.105, 22.761], [4.759, 1.349, 20.812], [8.026, 2.78, 15.736], [2.622, 1.754, 16.266], [3.625, 2.63, 17.768], [8.764, 1.351, 22.389], [0.924, 10.105, 21.286], [4.807, 3.098, 22.768], [7.458, 3.289, 17.621], [10.556, 1.316, 18.353], [7.287, 4.854, 20.998], [7.618, 3.106, 22.814], [2.365, 6.6, 22.814], [2.912, 8.088, 18.462], [10.057, 3.104, 22.754], [1.25, 9.404, 15.475], [4.759, 4.848, 20.812], [4.54, 4.814, 18.474], [2.041, 1.353, 21.004], [7.618, 6.604, 22.812], [0.563, 5.46, 16.733], [2.935, 8.192, 15.64], [4.177, -0.095, 17.34], [10.394, 8.386, 14.114], [6.681, 10.232, 15.573], [1.632, 4.293, 13.893], [9.763, 2.424, 14.923], [6.62, 1.539, 14.801], [6.524, 1.452, 17.414], [9.264, 10.294, 17.705], [6.16, 4.82, 17.124], [2.336, 5.791, 14.377], [7.396, 4.256, 12.109], [4.26, 6.304, 14.794], [6.182, 8.974, 13.038], [3.677, 1.43, 13.414], [10.964, 8.03, 16.76], [11.067, 2.428, 16.51], [5.354, -0.004, 13.403], [7.325, -0.542, 17.47], [5.751, 8.267, 11.499], [10.112, 6.419, 15.226]]}, "run_times": ["melt and quench of 2 cells with the learned potential PET-MAD, 64 runs (165 atoms): 1,991 to 5,880 s each on 4 vCPUs (AMD EPYC, Intel Xeon).", "r²SCAN relaxation, 128 runs (165 atoms): 129 to 1,307 s each on 16 vCPUs (AMD EPYC, Intel Xeon).", "HSE06 single point, 4 runs (165 atoms): 437 to 1,139 s each on 16 vCPUs (AMD EPYC, Intel Xeon)."]}